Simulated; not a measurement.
{"formula": "CeAg3Cl7", "space_group": "Cm", "property": "effective masses", "method": {"name": "r²SCAN+rVV10 without spin–orbit coupling or phonons, as the bare bands' conductivity masses, averaged over each edge's carriers at 300 K", "program": "The DFT code and BoltzTraP2 26.3.1"}, "notes": ["A carrier's mass is the harmonic mean over directions.", "The distance to the next band is the least at one k-point, among the states within 0.1 eV of the edge.", "A density-of-states mass gives the effective density of states at 300 K, and can lie under the conductivity mass where a band isn't parabolic.", "Values are capped at 50 mₑ. A heavier mass is only rough, and the interpolation's noise can make it far too light.", "Coordinates of k are in the reciprocal axes of the conventional cell.", "The remaining notes are on the crystal's structure and ground state.", "r²SCAN+rVV10 puts Cu's and Ag's filled d levels too high, so such a compound's gap is typically 1 to 2 eV too narrow, and can close."], "caution": "Some of these results are doubtful; see the notes after them.", "values": {"electron_mass_mₑ": "over 50", "electron_masses_by_direction_mₑ": {"at 7° from a": "over 50", "across that direction": "over 50"}, "electron_density_of_states_mass_mₑ": 30, "effective_density_of_conduction_states_at_300_K_per_cm3": 4e+21, "conduction_bottom_at": "zone-boundary point k = (1, 0, −1)", "distance_to_the_next_conduction_band_eV": 0.05, "hole_mass_mₑ": 3.7, "hole_masses_by_direction_mₑ": {"along b": 2.8, "at 20° from [101]": 3.2, "at 26° from c": 6.8}, "hole_density_of_states_mass_mₑ": 3.7, "effective_density_of_valence_states_at_300_K_per_cm3": 1.8e+20, "valence_top_at": "zone-boundary point k = (0, 0, 0.5)", "distance_to_the_next_valence_band_eV": 0.35}, "structure": {"cell": {"a": 12.904, "b": 7.738, "c": 9.322, "beta": 141.87}, "sites": [["Ag", "2a", 0, 0, 0], ["Ag", "4b", 0.0686, 0.3095, 0.7034], ["Ce", "2a", 0.6164, 0, 0.2247], ["Cl", "2a", 0.4448, 0, 0.7817], ["Cl", "2a", 0.6349, 0, 0.5359], ["Cl", "2a", 0.9712, 0, 0.688], ["Cl", "4b", 0.2592, 0.2303, 0.2512], ["Cl", "4b", 0.3879, 0.2447, 1.0427]], "relaxed_in": "r²SCAN+rVV10", "starting_structure": "a calculated one from the Alexandria database"}, "ground_state": {"method": "r²SCAN+rVV10", "program": "dft", "energy_above_hull_meV_per_atom": 61, "magnetic_order": "none"}, "notes_on_the_results": {"notes": ["The conduction band comes within 0.02 eV of its bottom at the zone-boundary point k = (0, 0, 0.5) too.", "Electrons, whose edge lies at the zone-boundary point k = (1, 0, −1): 850 mₑ at 7° from a and 130 across that direction, with a harmonic mean of 180. Their band comes within 0.02 eV of that edge at the zone-boundary point k = (0, 0, 0.5), where the gap counts as direct. Their density-of-states mass, with all bands and valleys, is 29.5 mₑ. At the edge's own wavevector, the next band lies 0.08 eV higher. Among the states within 0.1 eV of the edge, that vertical distance falls to about 0.05 eV.", "HSE06 puts a band edge in another valley, so the masses may differ from these.", "The gap of these bands, 0.41 eV, is well under HSE06's with spin–orbit coupling, 1.23, so their edges may be other states than the real ones, or have other shapes.", "The conduction band may be cerium's 4f, which r²SCAN misplaces.", "The remaining notes are on the crystal's structure and ground state.", "The crystal's relaxation moved far from the starting structure."], "on_the_method": {"known_error": "We have no test on bands as narrow as its electrons' and holes', whose masses depend strongly on the functional, and whose real carriers often hop as small polarons."}}, "run_times": {"this_property": ["r²SCAN+rVV10 single point with band energies, 4 runs (11 atoms, 80 k-points): from 12 s (bands at 55 k-points) to 72 s (bands at 320 k-points) on 16 vCPUs (Intel Xeon), summing to 2.7 min.", "BoltzTraP2, band interpolation and Boltzmann transport (11 atoms, 10 bands, 312 irreducible k-points): 6 s on 4 vCPUs (AMD EPYC).", "Together these used 44 vCPU-minutes."]}}